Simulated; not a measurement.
{"formula": "MgSc2HfN4", "space_group": "P2/m", "property": "spin–orbit splittings at the band edges", "method": {"name": "r²SCAN with spin–orbit coupling", "program": "dft", "known_error": "In our tests on 11 semiconductors with no atom heavier than tellurium, r²SCAN's split-off energies were typically 5% under the measured ones (in Carrier and Wei, arXiv:cond-mat/0403409), while its gaps are usually too narrow, and its spin splittings have had only one test against measurement (Sakano et al., arXiv:1205.3005)."}, "notes": ["The bands, and so the gap, were made self-consistent with spin–orbit coupling, with no atom moved.", "The crystal has an inversion, which with time reversal keeps every level twofold, so no band's spins are split."], "caution": "The crystal's structure or ground state is in some doubt; see the notes after the results.", "structure": {"cell": {"a": 5.462, "b": 3.182, "c": 5.478, "beta": 109.05}, "sites": [["Mg", "1a", 0, 0, 0], ["Sc", "1f", 0, 0.5, 0.5], ["Sc", "1g", 0.5, 0, 0.5], ["Hf", "1e", 0.5, 0.5, 0], ["N", "2m", 0.2563, 0, 0.754], ["N", "2n", 0.2582, 0.5, 0.2519]], "relaxed_in": "r²SCAN", "starting_structure": "a calculated one from the Alexandria database"}, "values": {"r²SCAN_gap_without_the_coupling_eV": 0.15, "r²SCAN_gap_with_the_coupling_eV": 0.14, "valence_top_at": "Γ", "conduction_bottom_at": "Γ", "valence_spin_splitting_meV": 0, "valence_spin_splitting_coefficient_α_eV_Å": 0, "conduction_spin_splitting_meV": 0, "conduction_spin_splitting_coefficient_α_eV_Å": 0}, "ground_state": {"method": "r²SCAN", "program": "dft", "energy_above_hull_meV_per_atom": 28, "magnetic_order": "none"}, "notes_on_the_results": {"notes": ["Without the coupling, the valence edge at Γ has three levels within 63 meV. With it, the second pair of levels there lies 30 meV lower than the first, and the third 79 meV lower. The closest fit to one threefold level has a split-off energy of 39 meV. That doesn't count as a value, since unrelated levels can fit so small an energy by chance.", "Without the coupling, the conduction edge isn't a threefold level that lies clear of the other bands, so it gets no split-off energy.", "The remaining notes are on the crystal's structure and ground state.", "In r²SCAN, a gap as narrow as this crystal's is often half the real one, or less."]}, "run_times": {"this_property": ["r²SCAN+SOC single point with band energies (8 atoms, 144 k-points, with a search for the band edges over many further k-points): 11 s on 16 vCPUs (AMD EPYC)."]}}